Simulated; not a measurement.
{"formula": "CaPu(BO3)2", "space_group": "R-3", "property": "refractive index and optical absorption", "method": {"name": "r²SCAN by independent particles, moved to HSE06's gap, without excitons, local fields, phonons or spin–orbit coupling", "program": "dft", "known_error": "We have no test on magnets, and in our tests on 54 other crystals with direct gaps over 1.2 eV, it missed the refractive index measured below the gap by 3% on average."}, "notes": ["Spin–orbit coupling, which is left out, splits a partly filled f shell, and may change the gap and this spectrum markedly.", "The onsets share the error of HSE06's gap. We have no test on such magnets, and in our tests on four magnetic dioxides of actinides HSE06 missed the measured gap by 0.3 eV on average.", "Coordinates of k are in the reciprocal axes of the conventional cell.", "The remaining notes are on the crystal's structure and ground state.", "A partly filled 5f shell has several states in r²SCAN, and a calculation can end in one that is up to 0.1 eV per atom above the lowest, with another gap and another ranking of the magnetic orders.", "r²SCAN puts the filled 5f levels of plutonium too high and the empty ones too low, so the real gap may be much wider than r²SCAN's, as it was by 1.5 to 2 eV in our tests of three dioxides.", "r²SCAN can choose the wrong magnetic order, or give one to a crystal that really has none."], "caution": "Some of these results are doubtful; see the notes after them.", "structure": {"cell": {"a": 4.986, "c": 17.04}, "sites": [["Ca", "3a", 0, 0, 0], ["Pu", "3b", 0, 0, 0.5], ["B", "6c", 0, 0, 0.2482], ["O", "18f", 0.0123, 0.2821, 0.2478]], "relaxed_in": "r²SCAN", "starting_structure": "a calculated one from the Alexandria database"}, "values": {"refractive_index_at_long_wavelengths": 1.82, "electronic_permittivity": 3.3, "refractive_index_at_589_nm": 1.85, "refractive_index_at_589_nm_by_polarisation": {"across c": 1.88, "along c": 1.8}, "birefringence_at_long_wavelengths": 0.068, "birefringence_at_589_nm": 0.078, "abbe_number": 31, "onset_of_direct_absorption_at_1_per_μm_eV": 3.27, "onset_above_band_gap_eV": 0.0, "onset_of_direct_absorption_at_10_per_μm_eV": 4.68, "direct_absorption_at_589_nm_per_μm": 0, "efficiency_of_an_ideal_solar_cell_0.5_μm_thick_by_direct_absorption_percent": 1.6}, "ground_state": {"method": "r²SCAN", "program": "dft", "energy_above_hull_meV_per_atom": 52, "magnetic_order": "ferromagnetic", "kind_of_order_is_decided_in_this_method": false}, "notes_on_the_results": {"notes": ["Every transition is moved up by 1.91 eV, which makes the least direct gap 3.27 eV, as in HSE06. That is also its band gap.", "The transition across r²SCAN's least direct gap, at the zone-boundary point k = (0, 0.5, 1), is forbidden or nearly so: its Kane energy 2|p|²/m is under 0.01 eV. No transition at that point up to 3.0 eV higher has a mean Kane energy of 1 eV.", "Some polarisation reaches 1 per μm at 3.27 eV, but from 3.80 to 4.00 eV none does, and only at 4.13 eV do they all. By axis, it is first reached at 3.27 eV across c and 4.13 eV along c. In between, the strongest absorption falls back to 0.24 per μm, at 3.86 eV.", "Up to 10 eV, the mean ε₂, smoothed by 0.1 eV, has 6 peaks, of which the lowest in energy and the most prominent are 0.47 at 4.2 eV, 2.4 at 5.3 eV, 2.0 at 6.3 eV and 2.7 at 8.2 eV.", "The shift exceeds the gap that it corrects, so the strength of the absorption near the edge is uncertain. Where that absorption is strong, the index is uncertain too, even at long wavelengths. In a magnet one shift for all transitions is crude, and those within an ion's own shell, which colour many such crystals, are missing. With Pu, spin–orbit coupling could lower the edge by anything from almost nothing to about 1.2 eV, and no value from this spectrum is corrected for that. If p, d or f levels of Pu form a band edge, spin–orbit coupling mixes them, which can brighten a weak or forbidden transition, though not one that parity forbids, and can shrink the spread between polarisations. r²SCAN misplaces the f levels of Pu, so the transitions from or to them are unreliable.", "A weaker band lies below the main absorption, and the onset at 1 per μm may be either's.", "The remaining notes are on the crystal's structure and ground state.", "The ground state's moments on plutonium are the spins alone, without the orbital moments that spin–orbit coupling brings. The real moments on plutonium, and their order, may be quite different, or they may vanish.", "The magnetic order is undecided, since the lowest states are too close to rank with confidence."]}, "run_times": {"this_property": ["HSE06 single point with band energies, 2 runs (10 atoms, 81 k-points, bands at 5 k-points, spin-polarised): 3.0 to 5.3 min each on 16 vCPUs (Intel Xeon).", "PBEsol+U single point, 2 runs (10 atoms, 25 k-points, spin-polarised): 5 to 6 s each on 4 vCPUs (Intel Xeon).", "PBEsol+U search for the lowest filling of the orbitals (10 atoms, 25 k-points, spin-polarised, light settings): 78 s on 4 vCPUs (Intel Xeon).", "r²SCAN single point with independent-particle optics, 2 runs (10 atoms, 400 k-points, spin-polarised): 24 s (1 k-point for the optics, 31 empty bands) and 1.9 min (46 empty bands, k·p interpolation between the k-points) on 16 vCPUs (Intel Xeon).", "Together these used 2.9 vCPU-hours."]}}